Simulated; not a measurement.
{"formula": "CaFe3(CO3)4", "space_group": "R3", "property": "orbital make-up of the electronic states", "method": {"name": "r²SCAN+U (U = 2.5 eV on Fe), with Löwdin's projections of the states", "program": "our DFT code", "known_error": "In our tests on eleven compounds of Cr to Ni, VASP's U, which acts on other orbitals than our DFT code's, gave the d states 1 to 9 points more of the valence edge, in one made the lowest empty state another band's, and moved the d states' centre up by up to 0.4 eV and the anion's p down by up to 0.6 in the five where those were compared, while another choice of orbitals often changes a share by 10 to 60% of itself."}, "notes": ["Our DFT code projects the states on free atoms' orbitals, made orthogonal by Löwdin's method, and our own script averages over energy, so counts and shares are approximate.", "A shell's centre is the mean energy of the middle 80% of its filled states, over all its element's atoms, and its marks are the means around their 10% and 90% points. Its count includes its share of the bonds, so a formally empty shell has one too.", "What a shell has below the lowest energy that is counted, as in the 2s bands of N, O and F, is left out, so its count can be short.", "Energies are from the valence-band top, and states are counted down to −12 eV. A shell may have gaps between its marks, so its centre is a mean and needn't be a level. Weight in a distant band can pull a mark far out, and the centre too.", "The U lowers the filled states of the shell that it acts on and raises the empty ones, so these figures depend on its size.", "The shares of the highest filled and the lowest empty state are means over any states that are degenerate with them. Those within 0.3 eV can differ, since a flatter band nearby can outweigh that state.", "The rest of the states lies in shells that aren't named, such as most elements' outer s, or in no orbital, as between the atoms. Most metals' empty p shells aren't projected on, so their neighbours' counts and shares take in part of that weight.", "The empty d shell of Ca is projected on for the shares, and not for the counts.", "The d shell of Ca is wide enough to take in part of the neighbours' states, so its weight in the filled states can be too high.", "The remaining notes are on the crystal's structure and ground state.", "In our tests on oxides, the gap in r²SCAN with a U missed measured ones by 0.5 eV on average, and was about as often too wide as too narrow.", "r²SCAN+U can choose the wrong magnetic order, or give one to a crystal that really has none.", "With a U, an order of the d orbitals can distort a crystal far more than it really does."], "caution": "The crystal's structure or ground state is in some doubt; see the notes after the results.", "structure": {"cell": {"a": 9.598, "c": 7.982}, "sites": [["Ca", "3a", 0, 0, 0], ["Fe", "9b", 0.0066, 0.5422, 0.0175], ["C", "3a", 0, 0, 0.519], ["C", "9b", 0.1264, 0.3337, 0.8533], ["O", "9b", 0.0151, 0.6, 0.5403], ["O", "9b", 0.1288, 0.4531, 0.4991], ["O", "9b", 0.1346, 0.1331, 0.5192], ["O", "9b", 0.1405, 0.4733, 0.8568]], "relaxed_in": "r²SCAN+U (U = 2.5 eV on Fe)", "starting_structure": "a calculated one from the Alexandria database"}, "values": {"filled_shells": {"Fe 3d": {"electrons_per_atom": 6.2, "centre_eV": -3.26, "lower_mark_eV": -6.1, "upper_mark_eV": -0.3}, "C 2p": {"electrons_per_atom": 1.4, "centre_eV": -7.76, "lower_mark_eV": -8.6, "upper_mark_eV": -6.0}, "O 2p": {"electrons_per_atom": 4.9, "centre_eV": -4.93, "lower_mark_eV": -9.1, "upper_mark_eV": -2.1}}, "shares_within_0.3_eV_of_the_valence_band_top_percent": {"Fe 3d": 91, "O 2p": 7, "the rest": 1}, "shares_within_0.3_eV_of_the_conduction_band_bottom_percent": {"Fe 3d": 82, "C 2p": 8, "O 2p": 5, "Ca 3d": 1, "the rest": 4}, "shares_of_the_highest_filled_state_percent": {"Fe 3d": 89, "O 2p": 9, "the rest": 1}, "shares_of_the_lowest_empty_state_percent": {"Fe 3d": 72, "C 2p": 14, "O 2p": 6, "Ca 3d": 1, "the rest": 7}}, "ground_state": {"method": "r²SCAN+U", "program": "our DFT code", "energy_above_hull_meV_per_atom": 18, "magnetic_order": "antiferromagnetic"}, "notes_on_the_results": {"notes": ["The remaining notes are on the crystal's structure and ground state.", "The crystal's relaxation began in space group R32 with 20 atoms in the primitive cell, and didn't keep that symmetry.", "The electrons with a U may settle in several states, and this is the lowest that a search found in this cell."]}, "run_times": {"this_property": ["Our DFT code, r²SCAN+U single point with density of states, 2 runs (40 atoms, 60 k-points, 480-point k-mesh for the density of states, spin-polarised): 6.6 to 7.7 min each on 16 vCPUs (AMD EPYC).", "Of these, the runs added for the analysis of the shells (methods run: r²SCAN+U) used 2.1 vCPU-hours.", "Of these, the runs added for the analysis of the band edges (methods run: r²SCAN+U) used 1.8 vCPU-hours.", "A calculation may also rest on runs that weren't added for it."]}}